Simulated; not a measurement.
{"step": "cyclo[C(CH3)CH2CH2CHCH]* → MeCpH* + H*", "abbreviations": {"MeCpH": "1-methylcyclopentadiene, C6H8"}, "face": "Rh(100)", "about": "Part of a network of reactions for the thermal atomic layer deposition of Rh on itself. The slab was cut from the crystal at rev-vdW-DF2's lattice (a = 3.811 Å), and is 7.6 Å thick, with its lowest 60% of atoms held. In rev-vdW-DF2 its surface energy is 14% above that of the lowest face that was tried, (111). In rev-vdW-DF2's tests of this slab with Cl, CO and an adatom, a finer k-mesh than the energies' moved an energy of adsorption by up to 0.01 eV (0.6%), a wider cell (where the site was the same) by 0.007 eV (0.4%), and more held layers by 0.02 eV (1.1%), where the percentages are of those energies' mean size.", "method": "Plane-wave PAW DFT in our DFT code. rev-vdW-DF2 made the structures and vibrations, from starts that learned potentials proposed, and r²SCAN+rVV10, optB88-vdW and RPBE are single points on those structures. optB88-vdW is close kin to rev-vdW-DF2, so their agreement shows little, and RPBE has no dispersion, so it binds large fragments too weakly. A star marks what is adsorbed. Each fragment is alone in its cell on a clean face, where a film that grows is crowded and rough. Energies are electronic, with no zero-point energy unless they say so. The slab is Rh80, with its lowest 48 atoms held, in a cell of 1.16 nm² by 25 Å, with a dipole correction. Its k-mesh is 2×2 shifted for structures and 3×3 for energies, which are extrapolated from a Gaussian smearing of 0.2 eV. Each energy had a search for lower electronic states. rev-vdW-DF2's also tested for a magnet, and the other methods have spin only where it found one. Wavenumbers are with the slab held still, so by the reduced mass the stretch of a bond to one of its atoms is too low, by up to about half where that atom is much the lighter. Reactants and products are each at their lowest found, and apart, from runs that aren't among those timed here. Atoms count as bonded within 1.22 times the sum of their covalent radii plus 0.1 Å, and hollows of different stacking aren't told apart.", "search": "The learned potential PET-MAD began 18 scans and 40 guesses with the bonds half made, and refined the lowest, which it also tried at 24 other places. Another learned potential climbed from 32 copies of the lowest tops. DFT tried 3 of the lowest paths, and a lower one may exist. Moves between sites and conformers are taken to be faster than the step. One calculator jumped between all these structures, which is the likely cause of any warning on its trajectory's energy.", "known_errors": ["Against 15 barriers of small molecules on Ru, Rh, Ir and NiAl, derived from measurements (three are those of functionals that match molecular beams, one of them RPBE), the mean absolute error was 0.41 eV (46% of the mean size) in rev-vdW-DF2, 0.50 (55%) in r²SCAN+rVV10, 0.35 (39%) in optB88-vdW and 0.16 (18%) in RPBE. On average rev-vdW-DF2 put the 7 from the gas 0.56 eV (77%) too low, the 5 splittings on the surface 0.29 eV (31%) too low and the 3 recombinations 0.28 eV (22%) too high. In rev-vdW-DF2, 29 differences between them of over 0.2 eV (0.87 on average) were 58% off, and 86% had the right sign. So rev-vdW-DF2 missed our pass mark (0.2 eV and 25%, with differences under 50% off and 85% right in sign). RPBE met it. Trends between faces are barely tested. No measured case had a halogen, a precursor or a large ligand, or was on Mo or a silicide.", "A random 162 steps were searched again on PET-MAD alone, about three times as hard and from another seed. In rev-vdW-DF2 its top was over 0.1 eV lower (about 14% of a typical barrier) in 24, and that much higher in 11. Only 10 of the lower ones were converged saddles that lead to the products, and those were at most 0.5 eV lower.", "As a test of the program alone, VASP made r²SCAN+rVV10 single points on the same structures for 1099 steps of smaller fragments without spin. Its barriers differed from our DFT code's by a mean 0.004 eV (0.6% of their mean size), and by at most 0.03."], "outcome": "The top is a saddle that was converged on DFT's forces, with a negative curvature along its mode. DFT relaxations from its two sides gave the structures before and after it. Those could stop at 0.05 eV/Å, so either may be a shelf and no true minimum.", "top_above_the_reactants_eV": {"rev-vdW-DF2": 0.2, "r²SCAN+rVV10": 0.15, "optB88-vdW": 0.32, "RPBE": 0.34, "range": "0.19 eV, 75% of their mean size (0.17 eV without RPBE)"}, "reaction_energy_eV": {"rev-vdW-DF2": -0.48, "r²SCAN+rVV10": -0.56, "optB88-vdW": -0.39, "RPBE": -0.3, "range": "0.26 eV, 60% of their mean size (0.17 eV without RPBE)", "signs": "agree"}, "rates": {"about": "By transition-state theory, at kT/h over the highest in free energy of the top and the two sides, with no tunnelling, diffusion or count of equivalent paths. Where two fragments meet, a constant is per site, and is to be multiplied by both coverages. The adsorbate's atoms vibrate harmonically on a rigid slab, with imaginary modes and those under 50 cm⁻¹ raised to that, which understates the entropy of what is loosely bound.", "°C": [200, 300, 400], "forward": {"rev-vdW-DF2_zero_point_change_to_the_top_eV": -0.13, "rev-vdW-DF2_prefactor_over_the_top_at_300_°C_per_s": "2.4e+12", "log10_rate_constant_per_s": {"rev-vdW-DF2": [11.6, 11.8, 11.9], "r²SCAN+rVV10": [12.2, 12.2, 12.3], "optB88-vdW": [10.3, 10.7, 11.0], "RPBE": [10.1, 10.5, 10.8], "range": [2.1, 1.7, 1.5], "range_without_RPBE": [1.9, 1.5, 1.3]}}, "backward": {"rev-vdW-DF2_zero_point_change_to_the_top_eV": 0.01, "rev-vdW-DF2_prefactor_over_the_top_at_300_°C_per_s": "3.9e+12", "log10_rate_constant_per_s": {"rev-vdW-DF2": [5.3, 6.6, 7.5], "r²SCAN+rVV10": [4.9, 6.3, 7.2], "optB88-vdW": [4.9, 6.3, 7.2], "RPBE": [5.7, 6.9, 7.8], "range": [0.8, 0.6, 0.6], "range_without_RPBE": [0.4, 0.3, 0.3]}}}, "in_rev-vdW-DF2": {"apart": {"cyclo[C(CH3)CH2CH2CHCH]*": "C to 1 Rh (×3)", "MeCpH*": "C to 1 Rh (×4); H to 1 Rh", "H*": "H to 2 Rh"}, "along_the_path": {"before": {"eV_against_the_top_on_the_structures_mesh": -0.03, "parting_C10–H12_Å": 1.22, "bonded": "C to 1 Rh (×3); C to 2 Rh; H to 1 Rh"}, "top": {"eV_against_the_top_on_the_structures_mesh": 0.0, "parting_C10–H12_Å": 1.4, "bonded": "C to 1 Rh (×3); C to 2 Rh; H to 1 Rh"}, "after": {"eV_against_the_top_on_the_structures_mesh": -0.49, "parting_C10–H12_Å": 2.72, "bonded": "C to 1 Rh (×2); C to 2 Rh (×2); H to 2 Rh"}}, "at_the_top": {"bonds_to_the_slab_Å": {"C5–Rh(s)": [2.13], "C6–Rh(s)": [2.23, 2.41], "C8–Rh(s)": [2.16], "C10–Rh(s)": [2.23], "H12–Rh(s)": [1.73]}, "own_bonds_Å": {"C1–C5": 1.5, "C5–C6": 1.45, "C6–C8": 1.48, "C8–C10": 1.48, "C10–H12": 1.4, "C5–C13": 1.52, "C10–C13": 1.53}, "bader_charge_e": -0.12, "bader_charges_e": {"C1": 0.02, "C5": -0.05, "C6": -0.16, "C8": -0.12, "C10": -0.07, "C13": 0.04}, "work_function_eV": {"clean": 5.37, "with_it": 4.36}, "d_band_centre_of_the_bonded_atoms_when_clean_eV": -1.69, "largest_move_of_a_slab_atom_Å": 0.18, "wavenumbers_cm-1": "586i 79 102 138 196 214 241 298 330 401 444 555 571 655 728 781 843 870 901 918 921 961 997 1019 1085 1118 1140 1177 1210 1254 1267 1327 1346 1396 1411 1420 1558 2742 2877 2881 2927 2930 2931 2988 3040", "structure_Å": "C1 0.00 0.00 2.92; H2 -0.09 -0.27 3.99; H3 0.72 -0.70 2.45; H4 0.42 1.02 2.86; C5 -1.35 -0.07 2.26; C6 -1.96 -1.32 1.84; H7 -1.47 -2.29 2.09; C8 -3.44 -1.19 1.90; H9 -4.05 -2.04 2.25; C10 -3.76 0.18 2.36; H11 -4.65 0.29 3.00; H12 -4.16 1.13 1.41; C13 -2.45 0.81 2.84; H14 -2.35 1.88 2.58; H15 -2.42 0.73 3.95; Rh(s) -1.33 -0.02 0.13; Rh(s) -1.37 -2.80 0.04; Rh(s) -4.12 -0.08 0.17"}}, "run_times": ["a search for a fragment's poses with the learned potential PET-MAD (95 atoms): 795 s on 16 vCPUs (Intel Xeon).", "a search for a step's saddles with the learned potential PET-MAD (95 atoms): 1,946 s on 16 vCPUs (Intel Xeon).", "rev-vdW-DF2 search for a saddle and its ends in our DFT code, with the learned potential PET-MAD choosing the steps (95 atoms): 978 s on 16 vCPUs (AMD EPYC).", "rev-vdW-DF2 relaxation of a slab in our DFT code (80 atoms): 67 s on 16 vCPUs (Intel Xeon).", "rev-vdW-DF2 single point on a slab in our DFT code, with a search for lower electronic states, 3 runs (80 to 95 atoms): 36 to 509 s each on 16 vCPUs (AMD EPYC).", "r²SCAN+rVV10 single point on a slab in our DFT code, with a search for lower electronic states, 2 runs (80 to 95 atoms): 157 to 171 s each on 16 vCPUs (AMD EPYC).", "optB88-vdW single point on a slab in our DFT code, with a search for lower electronic states, 2 runs (80 to 95 atoms): 129 to 187 s each on 16 vCPUs (Intel Xeon).", "RPBE single point on a slab in our DFT code, with a search for lower electronic states, 2 runs (80 to 95 atoms): 78 to 153 s each on 16 vCPUs (Intel Xeon).", "searches for saddles and their ends with a learned potential, and not DFT (95 atoms): 14 s on one shared H100.", "rev-vdW-DF2 force constants of an adsorbate by finite differences in our DFT code, 3 runs (95 atoms): 663 to 1,378 s each on 16 vCPUs (AMD EPYC, Intel Xeon)."]}